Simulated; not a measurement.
{"formula": "Li2PdPb2", "space_group": "Fddd", "property": "relaxed structure and formation energy", "method": {"name": "r²SCAN", "program": "dft", "known_error": "On alloys and other crystals with few anions or none in our tests, it missed measured formation enthalpies by 0.05 eV per atom and volumes by 1.5% on average. Its competing phases and elements may have used any of our builds. Put on one zero, their energies agreed within 0.13 meV per atom in nine of ten, but about one magnetic run in fifty ended in another state."}, "notes": ["The values with spin–orbit coupling rest on a further run, with no atom moved. All the others leave it out.", "The hull is built from a list of measured and predicted phases of these elements, in the same method. Most of those were relaxed by a learned potential and then loosely by DFT, which in a few left the potential's cell as it was.", "In our tests the cohesive energies of 22 transition metals missed by 0.4 eV per atom on average, and a compound carries its elements' errors in proportion.", "Without spin–orbit coupling, which lowers free atoms of Tl, Pb, Bi and Po, the cohesive energy is too high.", "The states at the Fermi level are averaged over about 0.1 eV.", "The formation energy is relative to bcc Li, fcc Pd (ferromagnetic in r²SCAN, unlike the real metal; the moments lower that metal by about 10 meV per Pd atom) and fcc Pb."], "structure": {"origin_choice": 2, "cell": {"a": 6.571, "b": 6.595, "c": 19.868}, "sites": [["Li", "16g", 0.125, 0.125, 0.2966], ["Pd", "8a", 0.125, 0.125, 0.125], ["Pb", "16g", 0.125, 0.125, 0.4457]], "relaxed_in": "r²SCAN", "before_relaxation": {"source": "a calculated one from the Alexandria database", "space_group": "Fddd", "origin_choice": 2, "cell": {"a": 6.642, "b": 6.738, "c": 19.685}, "sites": [["Li", "16g", 0.125, 0.125, 0.2946], ["Pd", "8a", 0.125, 0.125, 0.125], ["Pb", "16g", 0.125, 0.125, 0.4449]]}}, "values": {"formation_energy_eV_per_atom": -0.386, "energy_above_hull_meV_per_atom": 5, "cohesive_energy_eV_per_atom": 2.96, "band_gap_eV": 0.0, "states_at_fermi_level_per_eV_per_atom": 0.36, "unenhanced_sommerfeld_coefficient_mJ_per_K2_per_mol_of_atoms": 0.86, "density_g_per_cm3": 8.25, "volume_Å3_per_atom": 21.52, "magnetic_order": "none", "formation_energy_with_spin_orbit_eV_per_atom": -0.39, "band_gap_with_spin_orbit_eV": 0.0, "states_at_fermi_level_with_spin_orbit_per_eV_per_atom": 0.37, "dimensions_of_bonding": 3, "is_polar": false, "nearest_neighbours_Å": {"Pd–Pb": 2.72, "Li–Pd": 2.8}, "neighbours": {"Li": "2 Pd at 2.80 Å, 7 Pb at 2.96 to 3.30 Å and 2 Li at 2.97 Å", "Pd": "4 Pb at 2.72 Å and 4 Li at 2.80 Å", "Pb": "2 Pd at 2.72 Å, 7 Li at 2.96 to 3.30 Å and 2 Pb at 3.17 Å"}, "lowest_mixture_of_other_formulas": [{"formula": "LiPdPb", "space_group": "Cmcm", "share_of_atoms": 0.6, "formation_energy_eV_per_atom": -0.44, "structure_is_from": "our own calculations"}, {"formula": "LiPb", "space_group": "Pm-3m", "share_of_atoms": 0.4, "formation_energy_eV_per_atom": -0.319, "structure_is_from": "the Materials Project"}], "energy_above_that_mixture_meV_per_atom": 5}, "notes_on_the_results": {"notes": ["DFT reaches this structure both by itself and after a learned potential has taken the relaxation's first steps. No distortion of lower symmetry was looked for, except any that an order of spins or orbitals brings, so the crystal may be unstable against one.", "The crystal's structure is within 0.1 Å of space group I4_1/amd.", "No other structure of this formula was found to lie lower.", "No lower state came from starting with parallel or opposed spins."]}, "run_times": {"relaxation_and_ground_state": ["The learned potential PET-MAD, first guess at the structure, which DFT may not use (10 atoms): 22 s on 4 vCPUs (AMD EPYC).", "r²SCAN single point, 7 runs (10 atoms): from 12 s (144 k-points, light settings) to 47 s (144 k-points, spin-polarised, light settings) on 4 vCPUs (Intel Xeon), summing to 2.6 min.", "r²SCAN single point, 4 runs (20 atoms, spin-polarised, light settings): from 5 s (72 k-points) to 26 s (100 k-points) on 16 vCPUs, summing to 65 s.", "r²SCAN relaxation, 2 runs (10 atoms): 18 s (189 k-points, 7 steps) and 21 s (432 k-points, 6 steps) on 16 vCPUs (Intel Xeon).", "r²SCAN relaxation (10 atoms, 64 k-points, 4 steps): 16 s on 4 vCPUs (Intel Xeon).", "r²SCAN single point with band energies (10 atoms, 200 k-points, bands at 215 k-points): 5 s on 16 vCPUs (AMD EPYC).", "r²SCAN single point with density of states (10 atoms, 135 k-points, 1,080-point k-mesh for the density of states): 15 s on 16 vCPUs (Intel Xeon).", "r²SCAN+SOC single point with density of states (10 atoms, 135 k-points, 1,080-point k-mesh for the density of states): 15 s on 16 vCPUs (AMD EPYC).", "Together these used 50 vCPU-minutes."]}}